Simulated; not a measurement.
{"series": "Core levels of the products of the adsorption of AlMe2Cl on the metals, nitrides and oxides that meet in selective deposition", "what_changes": "the surface", "about": "These values are gathered from the members' own records, and the series may have further members that aren't given here. A pair of members is compared in the methods that have both. The methods disagree on it if two put it in opposite orders, each by more than any stated margin, and it's otherwise too close to tell if one is within that margin. Signs are counted likewise. A percentage is null where the mean size is within the margin. Agreement between methods doesn't show that they're right.", "quantities": [{"quantity": "Al 2p3/2 binding energy from the Fermi level, in eV", "methods_and_checks": ["Plane-wave PAW DFT in VASP 6.6.1, as the difference of total energies with and without a core hole, corrected on a surface for the hole's periodic images. Each functional takes the same structure, which r²SCAN+rVV10 in our DFT code relaxed, mostly from a learned potential's proposal. Each element's binding energies are tied to one measured line, so the functionals' agreement on their size shows little, and it's their changes between members that test them. The runs have a frozen core, and on our test molecules r²SCAN's 2p shifts of Al, Si, P and S were on average 6 to 7% larger than all-electron PySCF's, by up to 0.6 eV, and some metals' were off by as large a share or more. A small shift whose initial- and final-state parts nearly cancel can be off by a larger one. A member with unlike atoms of an element gives the sort that its note names. Unless the quantity names an element, that atom can be of another element from one member to the next, as the one that binds comes first. Outside metals each face has its own zero, its vacuum level, so a change of binding energy between faces includes that of their potentials, and spectra wouldn't show it as it stands. Members can differ in their site and coverage, and their own records have the known errors."], "members": [{"member": "bare Co(0001)", "note": "2p3/2 of Al in CH3Al, bonded to C, and to 3 Co of the surface; its sort is unchecked against measurements", "r²SCAN": 72.47, "RPBE": 72.5, "PBEsol": 72.54}, {"member": "bare Ru(0001)", "note": "2p3/2 of Al in CH3Al, bonded to C, and to 3 Ru of the surface; its sort is unchecked against measurements", "r²SCAN": 72.16, "RPBE": 72.24, "PBEsol": 72.28}, {"member": "bare Mo(110)", "note": "2p3/2 of Al in C2H6Al, bonded to 2 C, and to 3 Mo of the surface; its sort is unchecked against measurements", "r²SCAN": 72.17, "RPBE": 72.25, "PBEsol": 72.25}, {"member": "Mo(110), with half a layer of O in threefold hollows (2×1)", "note": "2p3/2 of Al in CH3AlCl, bonded to C and Cl, and to 2 O of the surface; its sort is unchecked against measurements", "r²SCAN": 74.3, "RPBE": 74.26, "PBEsol": 74.14}, {"member": "bare W(110)", "note": "2p3/2 of Al in C2H6Al, bonded to 2 C, and to 4 W of the surface; its sort is unchecked against measurements", "r²SCAN": 72.23, "RPBE": 72.31, "PBEsol": 72.31}], "agreement": {"margin": 0.1, "all methods": {"on_each_member's_sign": {"agree": 5, "disagree": 0}, "on_each_pair's_order": {"agree": 7, "disagree": 0, "too_close_to_tell": 3}}, "RPBE against r²SCAN": {"on_each_member's_sign": {"agree": 5, "disagree": 0}, "on_each_pair's_order": {"agree": 7, "disagree": 0, "too_close_to_tell": 3}, "mean_difference": 0.046, "mean_absolute_difference_as_percent_of_the_mean_size": 0.1, "mean_absolute_difference_in_changes_between_members_as_percent_of_their_mean_size": 6.3}, "PBEsol against r²SCAN": {"on_each_member's_sign": {"agree": 5, "disagree": 0}, "on_each_pair's_order": {"agree": 7, "disagree": 0, "too_close_to_tell": 3}, "mean_difference": 0.038, "mean_absolute_difference_as_percent_of_the_mean_size": 0.1, "mean_absolute_difference_in_changes_between_members_as_percent_of_their_mean_size": 12.4}}}, {"quantity": "shift from free AlMe2Cl's Al bonded to 2 C and Cl, in eV", "methods_and_checks": ["Plane-wave PAW DFT in VASP 6.6.1, as the difference of total energies with and without a core hole, corrected on a surface for the hole's periodic images. Each functional takes the same structure, which r²SCAN+rVV10 in our DFT code relaxed, mostly from a learned potential's proposal. Each element's binding energies are tied to one measured line, so the functionals' agreement on their size shows little, and it's their changes between members that test them. The runs have a frozen core, and on our test molecules r²SCAN's 2p shifts of Al, Si, P and S were on average 6 to 7% larger than all-electron PySCF's, by up to 0.6 eV, and some metals' were off by as large a share or more. A small shift whose initial- and final-state parts nearly cancel can be off by a larger one. A member with unlike atoms of an element gives the sort that its note names. Unless the quantity names an element, that atom can be of another element from one member to the next, as the one that binds comes first. Outside metals each face has its own zero, its vacuum level, so a change of binding energy between faces includes that of their potentials, and spectra wouldn't show it as it stands. Members can differ in their site and coverage, and their own records have the known errors."], "members": [{"member": "bare Co(0001)", "note": "2p3/2 of Al in CH3Al, bonded to C, and to 3 Co of the surface; counted from free AlMe2Cl's Al bonded to 2 C and Cl; its sort is unchecked against measurements", "r²SCAN": -2.97, "RPBE": -3.05, "PBEsol": -2.73}, {"member": "bare Ru(0001)", "note": "2p3/2 of Al in CH3Al, bonded to C, and to 3 Ru of the surface; counted from free AlMe2Cl's Al bonded to 2 C and Cl; its sort is unchecked against measurements", "r²SCAN": -3.24, "RPBE": -3.23, "PBEsol": -2.91}, {"member": "bare Mo(110)", "note": "2p3/2 of Al in C2H6Al, bonded to 2 C, and to 3 Mo of the surface; counted from free AlMe2Cl's Al bonded to 2 C and Cl; its sort is unchecked against measurements", "r²SCAN": -3.65, "RPBE": -3.64, "PBEsol": -3.38}, {"member": "Mo(110), with half a layer of O in threefold hollows (2×1)", "note": "2p3/2 of Al in CH3AlCl, bonded to C and Cl, and to 2 O of the surface; counted from free AlMe2Cl's Al bonded to 2 C and Cl; its sort is unchecked against measurements", "r²SCAN": -1.06, "RPBE": -1.18, "PBEsol": -1.08}, {"member": "bare W(110)", "note": "2p3/2 of Al in C2H6Al, bonded to 2 C, and to 4 W of the surface; counted from free AlMe2Cl's Al bonded to 2 C and Cl; its sort is unchecked against measurements", "r²SCAN": -3.3, "RPBE": -3.34, "PBEsol": -3.14}], "agreement": {"margin": 0.1, "all methods": {"on_each_member's_sign": {"agree": 5, "disagree": 0}, "on_each_pair's_order": {"agree": 9, "disagree": 0, "too_close_to_tell": 1}}, "RPBE against r²SCAN": {"on_each_member's_sign": {"agree": 5, "disagree": 0}, "on_each_pair's_order": {"agree": 9, "disagree": 0, "too_close_to_tell": 1}, "mean_difference": -0.044, "mean_absolute_difference_as_percent_of_the_mean_size": 1.8, "mean_absolute_difference_in_changes_between_members_as_percent_of_their_mean_size": 6.4}, "PBEsol against r²SCAN": {"on_each_member's_sign": {"agree": 5, "disagree": 0}, "on_each_pair's_order": {"agree": 9, "disagree": 0, "too_close_to_tell": 1}, "mean_difference": 0.196, "mean_absolute_difference_as_percent_of_the_mean_size": 7.2, "mean_absolute_difference_in_changes_between_members_as_percent_of_their_mean_size": 14.7}}}, {"quantity": "Cl 2p3/2 binding energy from the Fermi level, in eV", "methods_and_checks": ["Plane-wave PAW DFT in VASP 6.6.1, as the difference of total energies with and without a core hole, corrected on a surface for the hole's periodic images. Each functional takes the same structure, which r²SCAN+rVV10 in our DFT code relaxed, mostly from a learned potential's proposal. Each element's binding energies are tied to one measured line, so the functionals' agreement on their size shows little, and it's their changes between members that test them. The runs have a frozen core, and on our test molecules r²SCAN's 2p shifts of Al, Si, P and S were on average 6 to 7% larger than all-electron PySCF's, by up to 0.6 eV, and some metals' were off by as large a share or more. A small shift whose initial- and final-state parts nearly cancel can be off by a larger one. A member with unlike atoms of an element gives the sort that its note names. Unless the quantity names an element, that atom can be of another element from one member to the next, as the one that binds comes first. Outside metals each face has its own zero, its vacuum level, so a change of binding energy between faces includes that of their potentials, and spectra wouldn't show it as it stands. Members can differ in their site and coverage, and their own records have the known errors."], "members": [{"member": "bare Co(0001)", "note": "2p3/2 of Cl, bonded to 3 Co of the surface; its sort is unchecked against measurements", "r²SCAN": 198.72, "RPBE": 198.74, "PBEsol": 198.77}, {"member": "bare Ru(0001)", "note": "2p3/2 of Cl, bonded to 3 Ru of the surface; its sort is unchecked against measurements", "r²SCAN": 198.89, "RPBE": 198.96, "PBEsol": 199.01}, {"member": "bare Mo(110)", "note": "2p3/2 of Cl, bonded to 3 Mo of the surface; its sort is unchecked against measurements", "r²SCAN": 199.43, "RPBE": 199.46, "PBEsol": 199.5}, {"member": "Mo(110), with half a layer of O in threefold hollows (2×1)", "note": "2p3/2 of Cl in CH3AlCl, bonded to Al, and to Mo of the surface; its sort is unchecked against measurements", "r²SCAN": 199.33, "RPBE": 199.33, "PBEsol": 199.31}, {"member": "bare W(110)", "note": "2p3/2 of Cl, bonded to 3 W of the surface; its sort is unchecked against measurements", "r²SCAN": 199.65, "RPBE": 199.7, "PBEsol": 199.73}], "agreement": {"margin": 0.1, "all methods": {"on_each_member's_sign": {"agree": 5, "disagree": 0}, "on_each_pair's_order": {"agree": 9, "disagree": 0, "too_close_to_tell": 1}}, "RPBE against r²SCAN": {"on_each_member's_sign": {"agree": 5, "disagree": 0}, "on_each_pair's_order": {"agree": 9, "disagree": 0, "too_close_to_tell": 1}, "mean_difference": 0.034, "mean_absolute_difference_as_percent_of_the_mean_size": 0.0, "mean_absolute_difference_in_changes_between_members_as_percent_of_their_mean_size": 7.1}, "PBEsol against r²SCAN": {"on_each_member's_sign": {"agree": 5, "disagree": 0}, "on_each_pair's_order": {"agree": 9, "disagree": 0, "too_close_to_tell": 1}, "mean_difference": 0.06, "mean_absolute_difference_as_percent_of_the_mean_size": 0.0, "mean_absolute_difference_in_changes_between_members_as_percent_of_their_mean_size": 12.9}}}, {"quantity": "shift from free AlMe2Cl's Cl bonded to Al, in eV", "methods_and_checks": ["Plane-wave PAW DFT in VASP 6.6.1, as the difference of total energies with and without a core hole, corrected on a surface for the hole's periodic images. Each functional takes the same structure, which r²SCAN+rVV10 in our DFT code relaxed, mostly from a learned potential's proposal. Each element's binding energies are tied to one measured line, so the functionals' agreement on their size shows little, and it's their changes between members that test them. The runs have a frozen core, and on our test molecules r²SCAN's 2p shifts of Al, Si, P and S were on average 6 to 7% larger than all-electron PySCF's, by up to 0.6 eV, and some metals' were off by as large a share or more. A small shift whose initial- and final-state parts nearly cancel can be off by a larger one. A member with unlike atoms of an element gives the sort that its note names. Unless the quantity names an element, that atom can be of another element from one member to the next, as the one that binds comes first. Outside metals each face has its own zero, its vacuum level, so a change of binding energy between faces includes that of their potentials, and spectra wouldn't show it as it stands. Members can differ in their site and coverage, and their own records have the known errors."], "members": [{"member": "bare Co(0001)", "note": "2p3/2 of Cl, bonded to 3 Co of the surface; counted from free AlMe2Cl's Cl bonded to Al; its sort is unchecked against measurements", "r²SCAN": -1.62, "RPBE": -1.76, "PBEsol": -1.5}, {"member": "bare Ru(0001)", "note": "2p3/2 of Cl, bonded to 3 Ru of the surface; counted from free AlMe2Cl's Cl bonded to Al; its sort is unchecked against measurements", "r²SCAN": -1.42, "RPBE": -1.46, "PBEsol": -1.18}, {"member": "bare Mo(110)", "note": "2p3/2 of Cl, bonded to 3 Mo of the surface; counted from free AlMe2Cl's Cl bonded to Al; its sort is unchecked against measurements", "r²SCAN": -1.29, "RPBE": -1.38, "PBEsol": -1.12}, {"member": "Mo(110), with half a layer of O in threefold hollows (2×1)", "note": "2p3/2 of Cl in CH3AlCl, bonded to Al, and to Mo of the surface; counted from free AlMe2Cl's Cl bonded to Al; its sort is unchecked against measurements", "r²SCAN": -0.93, "RPBE": -1.06, "PBEsol": -0.9}, {"member": "bare W(110)", "note": "2p3/2 of Cl, bonded to 3 W of the surface; counted from free AlMe2Cl's Cl bonded to Al; its sort is unchecked against measurements", "r²SCAN": -0.78, "RPBE": -0.91, "PBEsol": -0.72}], "agreement": {"margin": 0.1, "all methods": {"on_each_member's_sign": {"agree": 5, "disagree": 0}, "on_each_pair's_order": {"agree": 9, "disagree": 0, "too_close_to_tell": 1}}, "RPBE against r²SCAN": {"on_each_member's_sign": {"agree": 5, "disagree": 0}, "on_each_pair's_order": {"agree": 9, "disagree": 0, "too_close_to_tell": 1}, "mean_difference": -0.106, "mean_absolute_difference_as_percent_of_the_mean_size": 8.8, "mean_absolute_difference_in_changes_between_members_as_percent_of_their_mean_size": 11.1}, "PBEsol against r²SCAN": {"on_each_member's_sign": {"agree": 5, "disagree": 0}, "on_each_pair's_order": {"agree": 9, "disagree": 0, "too_close_to_tell": 1}, "mean_difference": 0.124, "mean_absolute_difference_as_percent_of_the_mean_size": 10.3, "mean_absolute_difference_in_changes_between_members_as_percent_of_their_mean_size": 24.4}}}, {"quantity": "C 1s binding energy from the Fermi level, in eV", "methods_and_checks": ["Plane-wave PAW DFT in VASP 6.6.1, as the difference of total energies with and without a core hole, corrected on a surface for the hole's periodic images. Each functional takes the same structure, which r²SCAN+rVV10 in our DFT code relaxed, mostly from a learned potential's proposal. Each element's binding energies are tied to one measured line, so the functionals' agreement on their size shows little, and it's their changes between members that test them. The runs have a frozen core, and on our test molecules r²SCAN's 2p shifts of Al, Si, P and S were on average 6 to 7% larger than all-electron PySCF's, by up to 0.6 eV, and some metals' were off by as large a share or more. A small shift whose initial- and final-state parts nearly cancel can be off by a larger one. A member with unlike atoms of an element gives the sort that its note names. Unless the quantity names an element, that atom can be of another element from one member to the next, as the one that binds comes first. Outside metals each face has its own zero, its vacuum level, so a change of binding energy between faces includes that of their potentials, and spectra wouldn't show it as it stands. Members can differ in their site and coverage, and their own records have the known errors."], "members": [{"member": "bare Co(0001)", "note": "1s of C in CH3, bonded to 3 H, and to 3 Co of the surface; its sort is unchecked against measurements", "r²SCAN": 283.78, "RPBE": 283.89, "PBEsol": 283.93}, {"member": "bare Ru(0001)", "note": "1s of C in CH3, bonded to 3 H, and to 3 Ru of the surface; its sort is unchecked against measurements", "r²SCAN": 284.11, "RPBE": 284.19, "PBEsol": 284.24}, {"member": "bare Mo(110)", "note": "1s of C in C2H6Al, bonded to 3 H and Al, and to Mo of the surface; its sort is unchecked against measurements", "r²SCAN": 283.38, "RPBE": 283.45, "PBEsol": 283.48}, {"member": "Mo(110), with half a layer of O in threefold hollows (2×1)", "note": "1s of C in CH3, bonded to 3 H, and to 3 Mo of the surface; its sort is unchecked against measurements", "r²SCAN": 283.73, "RPBE": 283.82, "PBEsol": 283.88}, {"member": "bare W(110)", "note": "1s of C in C2H6Al, bonded to 3 H and Al, and to W of the surface; its sort is unchecked against measurements", "r²SCAN": 283.37, "RPBE": 283.46, "PBEsol": 283.5}], "agreement": {"margin": 0.1, "all methods": {"on_each_member's_sign": {"agree": 5, "disagree": 0}, "on_each_pair's_order": {"agree": 8, "disagree": 0, "too_close_to_tell": 2}}, "RPBE against r²SCAN": {"on_each_member's_sign": {"agree": 5, "disagree": 0}, "on_each_pair's_order": {"agree": 8, "disagree": 0, "too_close_to_tell": 2}, "mean_difference": 0.088, "mean_absolute_difference_as_percent_of_the_mean_size": 0.0, "mean_absolute_difference_in_changes_between_members_as_percent_of_their_mean_size": 4.8}, "PBEsol against r²SCAN": {"on_each_member's_sign": {"agree": 5, "disagree": 0}, "on_each_pair's_order": {"agree": 8, "disagree": 0, "too_close_to_tell": 2}, "mean_difference": 0.132, "mean_absolute_difference_as_percent_of_the_mean_size": 0.0, "mean_absolute_difference_in_changes_between_members_as_percent_of_their_mean_size": 6.4}}}, {"quantity": "shift from free AlMe2Cl's C bonded to 3 H and Al, in eV", "methods_and_checks": ["Plane-wave PAW DFT in VASP 6.6.1, as the difference of total energies with and without a core hole, corrected on a surface for the hole's periodic images. Each functional takes the same structure, which r²SCAN+rVV10 in our DFT code relaxed, mostly from a learned potential's proposal. Each element's binding energies are tied to one measured line, so the functionals' agreement on their size shows little, and it's their changes between members that test them. The runs have a frozen core, and on our test molecules r²SCAN's 2p shifts of Al, Si, P and S were on average 6 to 7% larger than all-electron PySCF's, by up to 0.6 eV, and some metals' were off by as large a share or more. A small shift whose initial- and final-state parts nearly cancel can be off by a larger one. A member with unlike atoms of an element gives the sort that its note names. Unless the quantity names an element, that atom can be of another element from one member to the next, as the one that binds comes first. Outside metals each face has its own zero, its vacuum level, so a change of binding energy between faces includes that of their potentials, and spectra wouldn't show it as it stands. Members can differ in their site and coverage, and their own records have the known errors."], "members": [{"member": "bare Co(0001)", "note": "1s of C in CH3, bonded to 3 H, and to 3 Co of the surface; counted from free AlMe2Cl's C bonded to 3 H and Al; its sort is unchecked against measurements", "r²SCAN": -1.11, "RPBE": -1.21, "PBEsol": -0.96}, {"member": "bare Ru(0001)", "note": "1s of C in CH3, bonded to 3 H, and to 3 Ru of the surface; counted from free AlMe2Cl's C bonded to 3 H and Al; its sort is unchecked against measurements", "r²SCAN": -0.75, "RPBE": -0.83, "PBEsol": -0.58}, {"member": "bare Mo(110)", "note": "1s of C in C2H6Al, bonded to 3 H and Al, and to Mo of the surface; counted from free AlMe2Cl's C bonded to 3 H and Al; its sort is unchecked against measurements", "r²SCAN": -1.89, "RPBE": -1.99, "PBEsol": -1.77}, {"member": "Mo(110), with half a layer of O in threefold hollows (2×1)", "note": "1s of C in CH3, bonded to 3 H, and to 3 Mo of the surface; counted from free AlMe2Cl's C bonded to 3 H and Al; its sort is unchecked against measurements", "r²SCAN": -1.08, "RPBE": -1.16, "PBEsol": -0.96}, {"member": "bare W(110)", "note": "1s of C in C2H6Al, bonded to 3 H and Al, and to W of the surface; counted from free AlMe2Cl's C bonded to 3 H and Al; its sort is unchecked against measurements", "r²SCAN": -1.62, "RPBE": -1.75, "PBEsol": -1.58}], "agreement": {"margin": 0.1, "all methods": {"on_each_member's_sign": {"agree": 5, "disagree": 0}, "on_each_pair's_order": {"agree": 9, "disagree": 0, "too_close_to_tell": 1}}, "RPBE against r²SCAN": {"on_each_member's_sign": {"agree": 5, "disagree": 0}, "on_each_pair's_order": {"agree": 9, "disagree": 0, "too_close_to_tell": 1}, "mean_difference": -0.098, "mean_absolute_difference_as_percent_of_the_mean_size": 7.6, "mean_absolute_difference_in_changes_between_members_as_percent_of_their_mean_size": 4.3}, "PBEsol against r²SCAN": {"on_each_member's_sign": {"agree": 5, "disagree": 0}, "on_each_pair's_order": {"agree": 9, "disagree": 0, "too_close_to_tell": 1}, "mean_difference": 0.12, "mean_absolute_difference_as_percent_of_the_mean_size": 9.3, "mean_absolute_difference_in_changes_between_members_as_percent_of_their_mean_size": 10.3}}}, {"quantity": "shift from the substrate's own line, of a surface atom that the species has changed, in eV", "methods_and_checks": ["Plane-wave PAW DFT in VASP 6.6.1, as the difference of total energies with and without a core hole, corrected on a surface for the hole's periodic images. Each functional takes the same structure, which r²SCAN+rVV10 in our DFT code relaxed, mostly from a learned potential's proposal. Each element's binding energies are tied to one measured line, so the functionals' agreement on their size shows little, and it's their changes between members that test them. The runs have a frozen core, and on our test molecules r²SCAN's 2p shifts of Al, Si, P and S were on average 6 to 7% larger than all-electron PySCF's, by up to 0.6 eV, and some metals' were off by as large a share or more. A small shift whose initial- and final-state parts nearly cancel can be off by a larger one. A member with unlike atoms of an element gives the sort that its note names. Unless the quantity names an element, that atom can be of another element from one member to the next, as the one that binds comes first. Outside metals each face has its own zero, its vacuum level, so a change of binding energy between faces includes that of their potentials, and spectra wouldn't show it as it stands. Members can differ in their site and coverage, and their own records have the known errors."], "members": [{"member": "bare Co(0001)", "note": "2p3/2 of surface Co bonded to 9 Co, and to C of the species; its own record has a doubt; its sort is unchecked against measurements", "r²SCAN": -0.04, "RPBE": -0.12, "PBEsol": -0.13}, {"member": "bare Ru(0001)", "note": "3d5/2 of surface Ru bonded to 9 Ru, and to C of the species; its sort is unchecked against measurements", "r²SCAN": -0.21, "RPBE": -0.2, "PBEsol": -0.18}, {"member": "bare Mo(110)", "note": "3d5/2 of surface Mo bonded to 10 Mo, and to C and Al of the species; its sort is unchecked against measurements", "r²SCAN": -0.12, "RPBE": -0.13, "PBEsol": -0.13}, {"member": "Mo(110), with half a layer of O in threefold hollows (2×1)", "note": "3d5/2 of surface Mo bonded to O and 10 Mo, and to C of the species; its sort is unchecked against measurements", "r²SCAN": 0.09, "RPBE": 0.05, "PBEsol": 0.06}, {"member": "bare W(110)", "note": "4f7/2 of surface W bonded to 10 W, and to Cl and Al of the species; its sort is unchecked against measurements", "r²SCAN": -0.15, "RPBE": -0.13, "PBEsol": -0.12}], "agreement": {"margin": 0.1, "all methods": {"on_each_member's_sign": {"agree": 3, "disagree": 0, "too_close_to_tell": 2}, "on_each_pair's_order": {"agree": 4, "disagree": 0, "too_close_to_tell": 6}}, "RPBE against r²SCAN": {"on_each_member's_sign": {"agree": 3, "disagree": 0, "too_close_to_tell": 2}, "on_each_pair's_order": {"agree": 4, "disagree": 0, "too_close_to_tell": 6}, "mean_difference": -0.02, "mean_absolute_difference_as_percent_of_the_mean_size": 26.2, "mean_absolute_difference_in_changes_between_members_as_percent_of_their_mean_size": 35.2}, "PBEsol against r²SCAN": {"on_each_member's_sign": {"agree": 3, "disagree": 0, "too_close_to_tell": 2}, "on_each_pair's_order": {"agree": 4, "disagree": 0, "too_close_to_tell": 6}, "mean_difference": -0.014, "mean_absolute_difference_as_percent_of_the_mean_size": 31.1, "mean_absolute_difference_in_changes_between_members_as_percent_of_their_mean_size": 42.3}}}]}